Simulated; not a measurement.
{"formula": "SrAgTe2S4", "space_group": "I-42m", "property": "Bader charges", "method": {"name": "r²SCAN, with Bader's analysis of the density", "program": "our DFT code", "known_error": "In our tests on over 100 crystals, our DFT code's and VASP's mean charges of an element differed by 0.01 e in the median, and by about 0.3 e at most, in perchlorates, where our DFT code's match a calculation with all the electrons."}, "notes": ["A Bader charge is not an oxidation state: in a salt it's usually smaller, and in an alloy it also counts how the atoms share the space.", "Our own script averages the atoms' charges, and gives any maximum of the density on a bond between two like atoms of a non-metal or metalloid to those atoms.", "Electrons between the atoms, as in an electride, count as an atom's unless the density has a maximum there.", "The values leave out spin–orbit coupling."], "structure": {"cell": {"a": 7.238, "c": 7.428}, "sites": [["Ag", "2a", 0, 0, 0], ["Sr", "2b", 0, 0, 0.5], ["Te", "4d", 0, 0.5, 0.25], ["S", "8i", 0.2088, 0.2088, 0.1914]], "relaxed_in": "r²SCAN", "starting_structure": "a calculated one from the Alexandria database"}, "values": {"mean_charges_e": {"Ag": 0.43, "Sr": 1.59, "Te": 0.7, "S": -0.86}, "mean_basin_volumes_Å3": {"Ag": 19.9, "Sr": 19.4, "Te": 26.3, "S": 25.7}}, "ground_state": {"method": "r²SCAN", "program": "our DFT code", "energy_above_hull_meV_per_atom": 107, "magnetic_order": "none"}, "run_times": {"this_property": ["Our DFT code, r²SCAN single point with Bader charges (8 atoms, 8×8×8 k-mesh): 36 s on 4 vCPUs (Intel Xeon)."]}}